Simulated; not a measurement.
{"formula": "Cu2ZnGeS4", "space_group": "I-4", "property": "the gap and the moments in a hybrid functional", "method": {"name": "a hybrid functional, starting from the crystal as relaxed in r²SCAN", "program": "dft", "settings": {"hybrid": "PBE0"}, "run_in": "PBE0", "as_run": ["The DFT code calculated the crystal as relaxed in r²SCAN, with no atom moved, in PBE0, which has 25% exact exchange at every range, with the rest of exchange and correlation from PBE."], "in_general": "Bands and any moments are made self-consistent in the hybrid from the ground state's magnetic order, with atoms held and without spin–orbit coupling. The less a crystal screens, the more exact exchange it needs. In our tests against 125 nonmagnetic solids' measured gaps, HSE06 was mostly nearer where PBE0 gave under 5 eV, which averaged 0.5 too wide. PBE0 was nearer above. Beyond 6.5 eV both fell short. The DFT code gives the levels and the moments, and our own scripts find the band edges among them."}, "notes": ["The DFT code calculated the crystal as relaxed in r²SCAN, with no atom moved, in PBE0, which has 25% exact exchange at every range, with the rest of exchange and correlation from PBE."], "values": {"band_gap_by_PBE0_in_eV": 2.57}, "structure": {"cell": {"a": 5.308, "c": 10.526}, "sites": [["Cu", "2a", 0, 0, 0], ["Cu", "2c", 0, 0.5, 0.25], ["Zn", "2b", 0, 0, 0.5], ["Ge", "2d", 0, 0.5, 0.75], ["S", "8g", 0.2423, 0.2501, 0.8729]], "relaxed_in": "r²SCAN", "starting_structure": "a calculated one from the Materials Cloud three-dimensional crystals database, as copied in the data set Massive Atomic Diversity"}, "notes_on_the_results": {"notes": ["Band gap (PBE0): 2.57 eV, direct, at Γ. r²SCAN's own gap is 1.02 eV, and direct."]}, "run_times": {"this_calculation": ["PBE0 single point with band energies (8 atoms, 5×5×5 k-mesh, bands at 3 k-points): 31 s on 16 vCPUs (AMD EPYC)."]}}